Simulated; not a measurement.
{"material": "amorphous Ti₃₀Ga₂₉Ge₂₁Si₂₀ oxide", "nominal_atomic_percent": {"Ga": 10.16, "Ge": 7.36, "O": 64.97, "Si": 7.01, "Ti": 10.51}, "how_its_cells_were_made": "The learned potential PET-MAD-S 1.6 cooled 6 melts of about 99 atoms (starting temperature 3400 to 3700 K) at 75 to 82 K/ps, with its pressure corrected to DFT's, to 45% of their starting temperature, and then to 300 K in a few ps. VASP, in r²SCAN+rVV10 without spin, then relaxed each glass's atoms and volume at 0 K. Springs kept the hot anions from pairing. So fast a quench leaves more disorder than a real glass has, and the composition may really crystallise or unmix.", "cell": "Number 3 of 6. One cell's values scatter about the glass's.", "atoms_in_the_cell": {"Ga": 10, "Ge": 8, "O": 65, "Si": 7, "Ti": 10}, "structure": {"method": "A learned potential's quench, last relaxed in r²SCAN+rVV10 by our DFT code.", "cubic_cell_side_angstrom": 11.149, "positions_angstrom": {"Ga": [[9.01, 6.05, 5.03], [7.19, 5.65, 0.77], [0.64, 7.49, 3.88], [9.68, 6.52, 10.59], [3.97, 6.97, 5.14], [0.64, 1.84, 5.49], [10.39, 0.78, 10.96], [6.18, 4.08, 5.94], [5.29, 2.12, 7.72], [1.58, 8.43, 6.62]], "Ge": [[7.57, 9.44, 7.65], [0.46, 8.97, 9.53], [10.61, 3.69, 9.79], [4.47, 10.47, 6.65], [3.0, 3.96, 5.9], [7.83, 10.54, 10.81], [6.71, 7.94, 3.53], [5.0, 5.84, 9.71]], "O": [[0.35, 9.22, 7.77], [2.23, 7.5, 5.18], [8.56, 4.36, 4.5], [0.1, 2.16, 10.14], [0.08, 1.06, 4.0], [8.55, 4.66, 1.74], [8.13, 9.83, 9.22], [1.85, 1.85, 2.15], [1.69, 4.9, 6.59], [9.01, 9.86, 6.66], [6.06, 5.59, 8.35], [8.67, 10.72, 4.03], [2.1, 6.57, 11.09], [4.19, 1.0, 6.84], [0.05, 8.7, 5.21], [2.04, 9.25, 10.2], [10.5, 6.08, 3.75], [4.43, 9.94, 4.98], [10.06, 7.05, 1.16], [7.01, 5.72, 6.01], [6.15, 10.75, 0.02], [3.14, 9.47, 7.26], [3.72, 5.1, 4.73], [10.63, 3.12, 6.25], [1.07, 5.16, 1.84], [10.75, 10.52, 9.71], [6.33, 0.59, 4.57], [4.59, 7.58, 9.75], [8.73, 9.39, 0.67], [4.51, 3.68, 6.84], [10.28, 4.79, 11.07], [8.11, 7.84, 4.74], [1.64, 7.66, 2.4], [6.94, 2.89, 7.15], [0.7, 4.68, 8.93], [7.65, 7.46, 2.11], [9.92, 8.73, 3.0], [6.24, 9.56, 3.12], [4.35, 0.29, 2.82], [6.35, 5.13, 2.38], [8.58, 1.64, 5.53], [5.31, 7.01, 3.87], [10.98, 7.36, 9.63], [5.65, 1.59, 9.39], [7.43, 7.73, 7.59], [7.91, 6.55, 10.52], [5.94, 3.63, 4.22], [4.39, 10.39, 9.31], [3.48, 5.07, 9.25], [0.35, 0.52, 6.76], [6.17, 10.28, 7.11], [3.88, 1.0, 0.1], [10.1, 6.05, 6.51], [2.3, 2.54, 5.24], [2.2, 7.41, 8.22], [4.93, 7.31, 6.66], [10.68, 3.11, 2.44], [3.57, 5.88, 2.05], [9.2, 1.13, 8.12], [4.31, 3.18, 2.13], [5.61, 5.13, 11.12], [8.59, 0.92, 10.9], [10.87, 0.53, 1.49], [7.9, 1.97, 2.98], [9.55, 3.9, 8.37]], "Si": [[0.27, 1.63, 2.51], [7.88, 0.97, 4.24], [5.02, 0.4, 10.28], [5.32, 10.7, 3.84], [2.11, 6.37, 1.56], [6.32, 6.65, 7.16], [9.09, 8.22, 1.7]], "Ti": [[1.97, 6.0, 9.39], [3.46, 8.84, 9.12], [10.46, 4.87, 2.11], [3.57, 1.58, 1.8], [4.67, 4.73, 2.95], [8.83, 2.5, 7.1], [9.47, 9.28, 4.69], [11.07, 4.69, 7.09], [10.34, 10.85, 7.73], [7.58, 3.78, 3.15]]}}, "density": {"method": "The volume that VASP's r²SCAN+rVV10 gave after the learned potential's quench.", "known_error": "It was 4% from the measured density (root mean square) in 45 oxide glasses and dense films.", "g_per_cm3": 3.59}, "thermal_conductivity": {"method": "Calculated by the harmonic theory of Allen and Feldman, in r²SCAN+rVV10 without spin, by our plane-wave PAW DFT code. That relaxed the cell's atoms again at its volume, to 0.003 eV/Å, and found its force constants by perturbation theory, at 500 eV and Γ. They were interpolated to 4×4×4 wavevectors, with the long-ranged forces of the Born charges. A mode's diffusivity sums its couplings to the others by the heat flux, and we gave that sum's delta function a Gaussian's standard deviation of 1.2 meV, which is four spacings of the lower half of the modes. The modes have Bose–Einstein statistics, and the structure is frozen at every temperature. Anharmonicity, the long free paths of sound waves, any electrons' heat and a film's interfaces are left out.", "known_error": "It usually reads low, and it failed its check on films. For about 55 bulk oxide glasses at room temperature, it gave a median 0.8 of the measured value, and 0.65 to 1.1 for eight in ten. About a quarter of those were measured as diffusivities, which we multiplied by our own heat capacities. For 19 oxide and nitride films the median was 0.8 too, but that range was 0.5 to 1.6, and it predicted the changes between one laboratory's films no better than assuming none. In–Zn and In–Ga–Zn oxides read 0.45 to 0.75, and no oxide of Hf or Zr could be checked. Other temperatures are nearly unchecked, and the cold values can be much lower still, as Si₃N₄'s was at 100 K.", "at_300_k_w_per_m_k": 0.747, "along_x_y_and_z_at_300_k_w_per_m_k": [0.785, 0.704, 0.753], "by_temperature_w_per_m_k": {"100 K": 0.424, "150 K": 0.557, "200 K": 0.643, "250 K": 0.703, "300 K": 0.747, "400 K": 0.806, "500 K": 0.841, "600 K": 0.863}}, "dielectric_response": {"method": "Perturbation theory in r²SCAN+rVV10 by our DFT code, on a shifted 2×2×2 mesh, with the ions' part from the harmonic modes at Γ. One soft mode can dominate that part in a cell.", "known_error": "These weren't themselves checked against measurements. In 356 oxide cells both constants were a median 2% above those of a method in VASP, whose static constant erred by about 25% against measured oxides. That one was 1.6 to 1.8 times too high for five of nine films with much La or Zr, and only 0.4 to 0.6 of the four highest measured constants, those of Nb₂O₅, SrTa₂O₆, LaLuO₃ and a bismuth borate.", "electronic_dielectric_constant": 3.23, "static_dielectric_constant": 9.01, "mean_born_charges_e": {"Ga": 2.98, "Ge": 3.44, "O": -1.95, "Si": 3.77, "Ti": 4.27}}, "run_times": ["r²SCAN+rVV10 relaxation, perturbation theory with a field and Allen–Feldman sums in our DFT code (100 atoms): 509 s on 16 vCPUs (AMD EPYC)."]}